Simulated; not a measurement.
{"film": "amorphous In–Ga–Zn oxide (In:Ga:Zn = 5:1:6)", "defect": "one added H", "method": "Plane-wave PAW DFT in VASP 6.6.1, with the potentials In_d, Ga_d_GW, Zn, O and H, at 450 eV, in a periodic amorphous cell of about 72 metal atoms, made self-consistent at the one k-point (¼, ¼, ¼). Each run begins with a rough one in PBEsol, which in a charged cell gives a BRMIX warning, as it starts from neutral atoms. Every run is a single point at a structure that r²SCAN relaxed in our DFT code, in a cell that a learned potential had quenched. A defect's structure is a minimum from a search about one site. It needn't be the lowest there, nor its charge the stable one. The cell has one defect for about 100 O, and a uniform background cancels any charge. Its O are matched to the perfect film's by the least movement, which also names any vacant site, and a distance from the defect is from the nearest of that site and its H. r²SCAN and LAK are meta-GGAs, and HSE06 is a screened hybrid. A shift is a core electron's binding energy, as XPS sees it, less its element's mean in the perfect cell. An initial-state shift has no hole, and is that of the depth of r²SCAN's 1s level, for the metals too. A shift with the hole comes from the cost in total energy of taking an electron from one atom's O 1s, In 3d, Ga 2p or Zn 2p shell and out of the cell, while the valence electrons relax, without spin, and the atoms and the other core electrons are held. That cost less the 1s level's depth is set against its mean over eight O, or two atoms of that metal, drawn at random from the perfect cell, and the difference is added to the initial-state shift. A defect's cell is aligned with the perfect one on the levels of the half of the atoms that lie furthest from the defect. The atoms described are any hydroxyl's O, the nearest metal to any H on metal and, where electrons are trapped, the nearby metal or pair of metals whose spheres gain most s electrons in r²SCAN. Beside an H, those must also match the metals that hold the electrons in our DFT code. If that leaves no O or no metal, the most changed one is added, which is that within 4 Å whose 1s level the defect moves most, up or down. In, Ga and Zn count as bonded to O within 2.65, 2.35 and 2.5 Å, and to H within 2.45, 2.2 and 2.25, and H to O within 1.3.", "film's_making": "The film is modelled by 7 cubic, periodic and stoichiometric cells of 162 atoms, with no surface and no hydrogen of their own. A learned potential cooled each from a melt, at 10 K/ps from 1,900 to 700 K, at no pressure. 1 more of this film's cells was dropped for beginning to crystallise. r²SCAN relaxed the cells to zero pressure, though a cube keeps a shear stress of about 1 GPa, and aged them: it put a vacancy (neutral, and +2) or a proton at each O, or a hydride beside each metal atom, relaxed, undid that and relaxed again, and kept any form that was over 0.04 eV lower with no O–O or metal–metal bond. A wider search can still find lower ones. A sputtered or ALD film isn't made so, and its structure may differ.", "known_errors": "An initial-state shift can have the wrong sign beside a defect: in our first 450 or so defects, r²SCAN's hole added 0.4 to 1.0 eV at a hydroxyl, and took 0.3 to 1.0 eV from a metal with trapped electrons, 0.2 ± 0.1 from a hydride's metal and 0.1 ± 0.2 from an O beside a vacancy. Beside a charged defect that was alone, with no free carriers, the shifts would be roughly 0.2 eV higher for each positive charge and lower for each negative one, which can be 100% of them, and that isn't added. The few drawn atoms leave the zero of the shifts with a hole unsure by about 0.04 eV, or 8% of a shift of 0.5 eV. In five defects' cells, a cutoff of 600 eV or four k-points moved r²SCAN's shifts by at most 0.01 eV, or 2% of their mean size. Between gases, such shifts were within about 5% of those of PySCF with all electrons, though each metal had only two or three gases. No larger cell was tried, and no second code has repeated a film.", "lab_check": "Against hydroxyls' measured O 1s shifts in eight crystalline hydroxides and oxyhydroxides, r²SCAN's were 14% (0.16 eV) off on average, mostly too small, which passes our bar of 25%. LAK's and HSE06's were 12% off. In amorphous InGaZnO₄, ZnGa₂O₄ and ZnAl₂O₄, seven separations of O 1s from a metal's line, less the same in that metal's own oxide, were 92% (0.23 eV) off in r²SCAN, which misses that bar, though the sources themselves scatter by 0.1 to 0.3 eV. The shifts of metal–metal bonds in GaSe and InSe had the right sign and were 33% too small, but are too few for a test. No shift at a vacancy or a hydride was checked.", "series": "XPS shifts: added H atoms in amorphous In–Ga–Zn oxide (In:Ga:Zn = 5:1:6)", "cell": {"name": "cell 1, site 103", "atoms_with_no_defect": "In30 Ga6 Zn36 O90", "side_Å": 12.66, "film's_density_g/cm³": 6.14}, "charge": "−1", "hydrogen_is": "a hydroxyl", "atoms_within_4_Å_of_the_defect_or_described_below,_by_their_numbers_in_this_cell,_xyz_in_Å": "H 162: 0.00 0.00 0.00; O 83: -0.44 -0.81 -0.30; O 152: 0.91 1.55 0.68; Zn 41: 0.50 -1.22 -1.90; Zn 49: 1.83 -0.05 1.53; O 79: -2.29 1.35 -0.50; In 2: -0.94 2.40 0.80; In 10: -2.59 -0.52 0.58; O 140: 0.89 -1.64 2.01; O 103: 1.40 0.42 -2.52; In 15: 2.02 1.94 -1.24; O 120: 3.20 0.11 0.04; Zn 63: -0.93 -1.59 2.67; O 145: 1.72 -2.65 -1.17; O 90: -1.88 1.54 2.39; In 20: 0.86 -3.29 0.59; Zn 66: -1.98 1.34 -2.52; O 114: -2.36 -1.55 -2.38; O 161: -1.08 -3.79 -0.34", "about_this_form": ["Its H is bonded as at charge +1, and metals nearby trap the two further electrons. Except in Ga-rich films with no In, such forms nearly always lie over their site's form at +1 in HSE06, even with the Fermi level at the conduction edge.", "The film doesn't go back once this defect is undone, so its changes include a lasting rearrangement."], "atoms": [{"line": "O 1s of atom 83", "is": "a hydroxyl's O", "neighbours_(and_how_many_O_each_metal_has)": "Zn at 1.90 Å (4 O), In at 2.34 Å (4 O); H at 0.971 Å", "from_the_defect_Å": 0.97, "in_the_perfect_film": "Zn at 1.92 Å (4 O), Zn at 1.93 Å (4 O), In at 2.09 Å (6 O)", "moved_from_there_Å": 2.09, "initial-state_shift_in_r²SCAN_eV": 0.02, "of_which_the_change_from_the_perfect_film_eV": 0.19, "shift_with_the_hole_eV": {"r²SCAN": 0.62, "LAK": 0.76, "HSE06": 0.59}}, {"line": "In 3d of atom 10", "is": "a metal with a share of the trapped electrons", "neighbours": "O at 2.18, 2.22, 2.24 and 2.34 Å; nearest metal Zn at 2.73 Å", "from_the_defect_Å": 2.71, "in_the_perfect_film": "O at 2.09, 2.14, 2.17, 2.22, 2.27 and 2.32 Å; nearest metal Zn at 3.06 Å", "moved_from_there_Å": 0.93, "s_electrons_gained_in_r²SCAN": 0.13, "initial-state_shift_in_r²SCAN_eV": 0.43, "of_which_the_change_from_the_perfect_film_eV": 0.63, "shift_with_the_hole_eV": {"r²SCAN": -0.14, "LAK": -0.13, "HSE06": -0.2}}], "other_atoms_within_4_Å": {"columns": "the atom (and its neighbours), its distance from the defect in Å, its initial-state shift in r²SCAN, and the change in that from the perfect film, in eV", "rows": ["O 152 (In3Zn) 1.92 0.44 0.04", "Zn 41 (4 O, was 5 O) 2.31 -0.19 -0.10", "Zn 49 (4 O) 2.38 0.25 0.01", "O 79 (In3Zn, was In2Zn2) 2.70 0.07 0.23", "In 2 (4 O) 2.70 -0.06 -0.10", "O 140 (In2Zn2) 2.74 0.23 0.12", "O 103 (In2Zn) 2.91 -0.44 0.02", "In 15 (6 O) 3.06 0.14 -0.11", "O 120 (In2GaZn) 3.20 0.30 -0.10", "Zn 63 (3 O, was 4 O) 3.24 0.72 0.81", "O 145 (In2Zn2) 3.37 -0.01 -0.15", "O 90 (In2Zn) 3.41 -0.10 0.11", "In 20 (6 O, was 5 O) 3.45 0.30 0.04", "Zn 66 (4 O) 3.47 0.04 0.16", "O 114 (InGaZn, was InGaZn2) 3.69 -0.20 -0.56", "O 161 (InGa2Zn) 3.96 0.84 0.05"]}, "initial-state_shifts_in_r²SCAN_of_the_cell's_89_O_other_than_a_hydroxyl's": {"mean_change_from_the_perfect_film_of_the_9_within_4_Å_eV": -0.03, "greatest_eV": {"here": 0.93, "at_the_same_sites_in_the_perfect_film": 1.07}, "number_over_+0.8_eV": {"here": 2, "at_the_same_sites_in_the_perfect_film": 1}}, "rough_addition_to_the_shifts_beside_the_defect_if_it_were_alone,_with_no_background_or_free_carriers,_as_a_point_charge_in_the_film's_calculated_static_permittivity_eV": -0.2, "mean_seconds_for_one_hole_on_16_vCPUs,_with_the_last_two_starting_from_r²SCAN's_orbitals": {"the start in PBEsol": 218, "r²SCAN": 322, "LAK": 400, "HSE06": 2299}, "run_times": ["r²SCAN ground state, with core levels and field gradients, in VASP, 2 runs (162 to 163 atoms): 554 to 756 s each on 16 vCPUs (AMD EPYC, Intel Xeon).", "single points with a core hole in r²SCAN, then LAK, then HSE06, in VASP, 2 runs (163 atoms): 3,050 to 3,433 s each on 16 vCPUs (Intel Xeon).", "LAK ground state, with core levels and field gradients, in VASP (163 atoms): 752 s on 16 vCPUs (AMD EPYC).", "HSE06 ground state, with core levels and field gradients, in VASP (163 atoms): 2,350 s on 16 vCPUs (AMD EPYC)."]}